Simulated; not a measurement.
{"formula": "PbUNbO6", "space_group": "P-31c", "property": "magnetic ground state among collinear orders", "method": {"name": "r²SCAN+U (U = 1 eV on uranium)", "program": "dft", "known_error": "On oxides and halides of Ce and uranium we have tested it on only two measured magnets, which are too few to give its error."}, "notes": ["The moments are spins alone, and a site's is that within a sphere whose radius is about 0.4 of its atom's shortest bond.", "The values with spin–orbit coupling rest on a further run, with no atom moved and the spins started along c. All the others leave it out. A small change in an actinide's spin doesn't show that the coupling matters little.", "The moments on uranium are the spins alone, without the orbital moment, which opposes the spin and is usually as large or larger. The real moments on uranium, and their order, may be quite different, or they may vanish.", "In our tests on UO₂, CeO₂ and CeF₃, the gap in r²SCAN+U was about 1 to 3 eV too narrow (against the measured gaps in Chen and Kaltsoyannis, J. Phys. Chem. C 126, 11426, 2022; Lukens et al., Chemical Science, 2023; and Itoh et al., Journal of Luminescence, 2009).", "With spin–orbit coupling a gap in r²SCAN+U is usually too narrow, so it needn't be nearer the real one than the gap without."], "caution": "Some of these results are doubtful; see the notes after them.", "values": {"magnetic_order": "ferromagnetic", "kind_of_order_is_decided_in_this_method": false, "net_moment_μB_per_formula_unit": 1.0, "magnetisation_T": 0.083, "site_moments_μB": {"U": 0.9}, "with_spin_orbit": {"sizes_of_spin_moments_μB": {"U": 0.83}, "net_spin_moment_μB_per_formula_unit": 0.93}, "without_it_on_the_same_k_points": {"sizes_of_spin_moments_μB": {"U": 0.9}, "net_spin_moment_μB_per_formula_unit": 1.0}}, "structure": {"cell": {"a": 5.624, "c": 10.285}, "sites": [["Pb", "2b", 0, 0, 0], ["U", "2c", "1/3", "2/3", 0.25], ["Nb", "2d", "2/3", "1/3", 0.25], ["O", "12i", 0.0202, 0.3842, 0.6449]], "relaxed_in": "r²SCAN+U (U = 1 eV on uranium)", "starting_structure": "a calculated one from the Alexandria database"}, "ground_state": {"method": "r²SCAN+U", "program": "dft", "energy_above_hull_meV_per_atom": 49}, "notes_on_the_results": {"notes": ["The lowest orders that were compared lie within 1 meV per magnetic atom of each other, so in this method the crystal would order only below about 10 K, if at all, unless other pairs of spins couple more strongly.", "The magnetic order is undecided, since the lowest states are too close to rank with confidence. One of them has opposed spins and no net moment, and the values are for another.", "This is the lowest state found from seven collinear starts. The gap depends on the order: in r²SCAN+U and on the same k-points, another state, with opposed spins and no net moment, has a gap that is 0.10 eV wider.", "The electrons with a U may settle in several states, and this is the lowest that a search found in this cell."]}}